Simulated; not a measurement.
{"formula": "Y3Fe5O12", "space_group": "Ia-3d", "property": "relaxed structure and formation energy", "method": {"name": "r²SCAN+U (U = 2.5 eV on Fe)", "program": "dft", "known_error": "On oxides and halides with a U in our tests, it missed measured formation enthalpies by 0.03 eV per atom and volumes by 1% on average. Its competing phases and elements may have used any of our builds. Put on one zero, their energies agreed within 0.13 meV per atom in nine of ten, but about one magnetic run in fifty ended in another state."}, "notes": ["A learned potential took the relaxation's first steps, and DFT finished it. No distortion of lower symmetry was looked for, except any that an order of spins or orbitals brings, so the crystal may be unstable against one.", "The hull is built from a list of measured and predicted phases of these elements, in the same method. Most of those were relaxed by a learned potential and then loosely by DFT, which in a few left the potential's cell as it was.", "The energies of the metals with a U, and of O₂, F₂ and Cl₂, each have a shift that is fitted to measured formation enthalpies.", "A label such as Fe1 counts that element's sites, in the structure's order.", "The formation energy is relative to hcp Y (ferromagnetic in r²SCAN, unlike the real metal; the moments lower that metal by about 40 meV per Y atom), Fe's fitted energy and O₂'s fitted energy.", "Our list of phases has no other structure of this formula, so none was compared.", "In our tests on oxides, the gap in r²SCAN with a U missed measured ones by 0.5 eV on average, and was about as often too wide as too narrow.", "r²SCAN+U can choose the wrong magnetic order, or give one to a crystal that really has none."], "values": {"formation_energy_eV_per_atom": -2.583, "energy_above_hull_meV_per_atom": 0, "band_gap_eV": 2.24, "gap_is_direct": false, "least_direct_gap_eV": 2.34, "density_g_per_cm3": 5.15, "volume_Å3_per_atom": 11.9, "magnetic_order": "ferrimagnetic", "kind_of_order_is_decided_in_this_method": true, "net_moment_μB_per_formula_unit": 5.0, "dimensions_of_bonding": 3, "is_polar": false, "nearest_neighbours_Å": {"Fe–O": 1.87, "Y–O": 2.36}, "neighbours": {"Y": "8 O (4 at 2.36 and 4 at 2.44 Å)", "Fe1": "6 O at 2.02 Å [FeO₆ octahedron, angles 84 to 96°]", "Fe2": "4 O at 1.87 Å [FeO₄ tetrahedron, angles 99 to 115°]", "O": "2 Fe at 1.87 and 2.02 Å (126° apart) and 2 Y at 2.36 and 2.44 Å"}, "shortest_distances_of_other_pairs_Å": {"Y–Fe": 3.1, "Fe–Fe": 3.46, "Y–Y": 3.79}, "lowest_mixture_of_other_formulas": [{"formula": "YFeO3", "space_group": "Pnma", "share_of_atoms": 0.75, "formation_energy_eV_per_atom": -2.871, "structure_is_from": "the Materials Project"}, {"formula": "Fe2O3", "space_group": "R-3c", "share_of_atoms": 0.25, "formation_energy_eV_per_atom": -1.703, "structure_is_from": "the Materials Project"}], "energy_above_that_mixture_meV_per_atom": -4}, "measured": ["Measured at an unlisted temperature: a = 12.375 Å (Nakatsuka et al., Acta Crystallographica B, 1995; COD 2101364). The relaxed volume is 0.4% larger. In the measured cell, the relaxed fractional coordinates put every atom within 0.01 Å of its measured place.", "The measured magnetic order is ferrimagnetic, at 10 to 300 K, by inelastic polarised neutron scattering, on a single crystal (Nambu and Shamoto, arXiv:2106.15752, 2021).", "The measured net moment is about 5 μB per formula unit, at 5.5 K, by vibrating-sample magnetometry, on a single crystal (Kikkawa et al., arXiv:1706.07559, 2017).", "The measured Curie temperature is 559 K, on a single crystal (quoted by Dubs et al., arXiv:1911.09400, 2019).", "The measured isotropic Young's modulus is 206 GPa (quoted by Grishin, Nanomaterials, 2022). In a magnet, the spins and their domains can soften a measured modulus.", "The measured isotropic Poisson's ratio is 0.29 (quoted by Golovchanskiy et al., arXiv:1902.07566, 2019).", "The measured hardness is 11.8 GPa, a Vickers hardness, corrected for its variation with load, by microindentation, on the (111) face of a single crystal (Sirdeshmukh et al., Bulletin of Materials Science, 2001).", "The measured Debye temperature is 560 K (quoted by Tachibana et al., Journal of Physics: Condensed Matter, 2025).", "The measured heat capacity is 21.34 J/(K·mol of atoms), at 298 K (quoted by Modi et al., Acta Physica Polonica A, 2016).", "The measured thermal conductivity of the lattice is 7.4 W/(m K) (quoted by Santonocito et al., Scientific Reports, 2024).", "The measured highest Raman-active phonon that isn't an LO mode is 739 cm⁻¹, by polarised Raman scattering, on a single crystal (Olsson et al., arXiv:2103.09038, 2021).", "The measured refractive index is 2.168, for light of 3.0 μm, by minimum deviation, on a single crystal (Johnson and Walton, British Journal of Applied Physics, 1965).", "A real order can be non-collinear, or repeat over a longer distance than any of the few arrangements that are calculated.", "A measured moment includes the orbital part, which a calculation without spin–orbit coupling leaves out.", "Measured: band gap 3.0 eV.", "Measured: band gap 2.8 eV.", "Measured: density 5.17 g/cm³ (ceramic, X-ray density, X-ray diffraction).", "Measured: formation enthalpy -4980 kJ/mol, or -2.58 eV/atom (cubic garnet, powder, 298 K, oxide melt drop solution calorimetry).", "Measured: formation enthalpy -4980 kJ/mol (cubic garnet, powder, 298 K, oxide melt drop solution calorimetry).", "Measured: saturation moment per atom 0.251 μB (garnet).", "Measured: saturation moment per atom 0.25 μB (garnet, single crystal, 5.5 K, vibrating sample magnetometry).", "Measured: saturation moment per atom 0.251 μB (garnet, 0 K).", "Measured: volume 11.79 Å³/atom (diffraction).", "Measured: volume 11.84 Å³/atom (diffraction)."], "structure": {"cell": {"a": 12.393}, "sites": [["Y", "24c", 0.125, 0, 0.25], ["Fe", "16a", 0, 0, 0], ["Fe", "24d", 0.375, 0, 0.25], ["O", "96h", 0.0268, 0.0569, 0.6507]], "relaxed_in": "r²SCAN+U (U = 2.5 eV on Fe)", "before_relaxation": {"source": "a measured one from the Crystallography Open Database", "space_group": "Ia-3d", "cell": {"a": 12.375}, "sites": [["Y", "24c", 0.125, 0, 0.25], ["Fe", "16a", 0, 0, 0], ["Fe", "24d", 0.375, 0, 0.25], ["O", "96h", 0.0269, 0.057, 0.6501]]}}, "notes_on_the_results": {"notes": ["Through its 8 O, Y shares edges with 4 Y and 6 Fe, and corners with 4 Fe. Through its 6 O, Fe1 shares edges with 6 Y, and corners with 6 Fe (Fe–O–Fe 126°). Through its 4 O, Fe2 shares edges with 2 Y, and corners with 4 Y and 4 Fe (Fe–O–Fe 126°).", "The relaxed crystal is itself among the listed phases, one from the Materials Project, and the Materials Project or the COD lists a sample in its space group.", "Occupations of the d shells' natural orbitals, out of 1 for each spin, with U = 2.5 eV on Fe: Fe1, majority 1.00 × 3, 0.99 × 2 and minority 0.27 × 2, 0.09 × 3; Fe2, majority 1.00, 0.99 × 4 and minority 0.23 × 2, 0.19, 0.14, 0.12.", "The band gap runs from the top of the valence bands at Γ in the majority spin to the bottom of the conduction bands at Γ in the other. The least direct gap within one spin lies at Γ."]}, "run_times": {"relaxation_and_ground_state": ["The learned potential PET-OMat, first guess at the structure, which DFT may not use (80 atoms): 10 s on 4 vCPUs (Intel Xeon).", "r²SCAN+U single point, 2 runs (80 atoms, spin-polarised): 18 s (3×3×3 k-mesh) and 39 s (4×4×4 k-mesh) on 16 vCPUs.", "r²SCAN+U single point (80 atoms, 4×4×4 k-mesh, spin-polarised): 4 s on one H100 GPU.", "r²SCAN+U relaxation (80 atoms, 3×3×3 k-mesh, spin-polarised, 5 steps): 31 s on 16 vCPUs (AMD EPYC).", "r²SCAN+U relaxation (80 atoms, 3×3×3 k-mesh, spin-polarised, 5 steps): 5 s on one H100 GPU.", "r²SCAN+U single point (80 atoms, 3×3×3 k-mesh, spin-polarised): 10 min on 16 vCPUs (Intel Xeon).", "r²SCAN+U single point, 80 runs (light settings): from 11 s (80 atoms, 3×3×3 k-mesh) to 1.9 min (80 atoms, 3×3×3 k-mesh, spin-polarised) on 16 vCPUs (AMD EPYC), summing to 70 min.", "r²SCAN+U single point with band energies, 3 runs (80 atoms, 4×4×4 k-mesh, spin-polarised): from 39 s to 3.1 min (both of those: bands at 8 k-points) on 16 vCPUs, summing to 4.6 min.", "Together these used 23 vCPU-hours and 9 s of an H100."]}}